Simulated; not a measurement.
{"formula": "Y3Si2", "space_group": "P4/mbm", "property": "phonon-limited electrical resistivity", "method": {"name": "An attempt at harmonic phonons and their coupling to the electrons by linear response in r²SCAN, without spin–orbit coupling, and then at the Boltzmann equation, whose result our own script scales to the converged plasma energy", "program": "dft", "known_error": "In our tests it gave 0.35 to 1.6 times the measured resistivities of 37 compounds, and typically 0.85 times."}, "notes": ["The DFT code relaxed the crystal again in r²SCAN, where its volume is the same. Linear response gave its harmonic phonons and their coupling to the electrons, on a mesh that stands for a supercell 14 Å wide. The electrons' smearing of 0.4 eV, with which the phonons were calculated, can hide a weak charge-density wave. For the sums over the Fermi surface, the phonons and their coupling were interpolated onto a much denser mesh.", "Spin fluctuations are left out, and if they are strong here they would add to the resistivity."], "caution": "Some of these results are doubtful; see the notes after them.", "structure": {"cell": {"a": 7.503, "c": 4.238}, "sites": [["Y", "2a", 0, 0, 0], ["Y", "4h", 0.1752, 0.6752, 0.5], ["Si", "4g", 0.3836, 0.8836, 0]], "relaxed_in": "r²SCAN", "starting_structure": "a calculated one from the Alexandria database"}, "values": {"resistivity_300K_microohm_cm": null}, "ground_state": {"method": "r²SCAN", "program": "dft", "energy_above_hull_meV_per_atom": 29, "magnetic_order": "ferromagnetic", "kind_of_order_is_decided_in_this_method": false}, "notes_on_the_results": {"notes": ["No value is given. The ground state has moments, which a run in PBEsol didn't keep, and this calculation is of the crystal without them.", "The run's numbers follow all the same. They may be far off.", "By the Boltzmann equation, phonons give a perfect crystal 90.3 μΩ cm at 300 K, as the inverse of its mean conductivity. It is 83.9 in the plane of a and b, and 107 along c.", "Carriers, in r²SCAN: a plasma energy of 2.74 eV, 0.91 states per eV per atom at the Fermi level, and a root mean square speed of 0.27 × 10⁶ m/s. The plasma energy is a root mean square over directions. It is 2.85 in the plane of a and b, and 2.50 along c. The density of states is averaged over much less than 0.1 eV, and a mean over that range differs from it.", "Scattering: λ = 0.61, and λ_tr = 0.63 with each collision counted by how much it turns the current. Half of λ_tr comes from phonons under 16.6 meV. The lifetime, by Drude's formula, is 7.22 fs.", "In μΩ cm, the resistivity is 1207 λ_tr over the square of the plasma energy in eV, times 0.94 for how fully 300 K excites the phonons, and times 0.94 for the rest: the current favours the states that scatter least, and the bands change within kT of the Fermi level. With only the temperature and the phonons' excitation changed, as in Ziman's formula, it rises by 0.371% per K at 300 K, and falls to 13.2 μΩ cm at 77 K, where that formula errs high. Half of the resistivity at 77 K comes from phonons under 14.0 meV.", "The mean free path, weighted by the current, is 2.61 nm. That is so short that a real crystal's resistivity would begin to saturate, below this value. A square wire 8 nm wide along a, the best of three directions at right angles, would have 107 μΩ cm, if its walls scatter every electron diffusely. Wires in other directions may differ: in our two tests on cubic metals, they gave up to 7% more in NiAl, and about twice as much in ReO₃.", "By Drude's formula, the resistivity is scaled from the plasma energy on the Fermi surface's mesh to the converged one. The mean free path isn't scaled, and its change with the mesh isn't given. With an eighth of the points on the mesh for the Fermi surface, the resistivity comes out 1% lower, and the wire's differs by 2%. The full mesh's density of states is within 3% of the converged one. The phonons' own mesh wasn't refined. At q = (0.5, 0, 0) and q = (0.5, 0, 0.5) in the reciprocal axes of the cell that is given, where a distortion would double the primitive cell, the phonons are merely interpolated, so an instability there could be missed.", "The remaining notes are on the crystal's structure and ground state.", "The magnetic order is undecided, since a rougher run with opposed spins, which are slight within the atomic spheres, ended near or below parallel spins and wasn't followed up. DFT often gives a metal weak moments that the real one lacks, so this one's may not be real."]}, "run_times": {"this_property": ["r²SCAN single point, 2 runs (10 atoms): 9 s (54 k-points) and 21 s (384 k-points) on 4 vCPUs (Intel Xeon).", "r²SCAN relaxation (10 atoms, 160 k-points, 4 steps): 8 s on 16 vCPUs (Intel Xeon).", "r²SCAN DFPT electron–phonon coupling with its ground state, Boltzmann resistivity and Eliashberg equations (10 atoms, 64 k-points, 8-point q-mesh, 1,728-point fine k- and q-mesh): 51 min on 32 vCPUs (Intel Xeon).", "Together these used 27 vCPU-hours."]}}